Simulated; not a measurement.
{"formula": "La3NiPd3", "space_group": "Imm2", "property": "plasma frequency and Fermi velocity", "method": {"name": "r²SCAN", "program": "The DFT code and BoltzTraP2 26.3.1", "known_error": "In our tests on 28 metals, its plasma frequencies missed the measured ones by 13% in the median and were mostly too high, most of all in the magnets Fe and FeSn, at 1.7 and 2.6 times the measured."}, "notes": ["BoltzTraP2 interpolated the bands from 554 irreducible k-points. The sums over the Fermi surface are at 300 K, without spin–orbit coupling. The plasma frequency is Drude's, unscreened. All electrons are taken to have one mean free path λ, which isn't calculated. Correlations that make electrons heavier are left out."], "values": {"plasma_frequency_eV": 2.97, "rms_fermi_velocity_1e5_m_per_s": 3.44, "resistivity_times_mean_free_path_1e-16_ohm_m2": 20.9, "lowest_plasma_frequency_eV": 2.33, "highest_plasma_frequency_eV": 3.28, "resistivity_times_mean_free_path_along_best_axis_1e-16_ohm_m2": 17.9, "resistivity_times_mean_free_path_along_worst_axis_1e-16_ohm_m2": 31.0}, "structure": {"cell": {"a": 4.014, "b": 4.406, "c": 18.683}, "sites": [["La", "2a", 0, 0, 0], ["La", "2a", 0, 0, 0.3592], ["La", "2b", 0, 0.5, 0.1756], ["Ni", "2b", 0, 0.5, 0.6061], ["Pd", "2a", 0, 0, 0.5317], ["Pd", "2a", 0, 0, 0.8323], ["Pd", "2b", 0, 0.5, 0.7385]], "relaxed_in": "r²SCAN", "starting_structure": "a calculated one from the Alexandria database"}, "ground_state": {"method": "r²SCAN", "program": "dft", "energy_above_hull_meV_per_atom": 47, "magnetic_order": "none"}, "notes_on_the_results": {"notes": ["The plasma frequency is 3.28 eV along a, 3.20 along b and 2.33 along c, with a root mean square of 2.97. On their own k-mesh, these sums have 0.67 states per eV and atom at the Fermi level.", "The resistivity times λ is 17.9 × 10⁻¹⁶ Ω m² along b, 18.0 along a and 31.0 along c, with a harmonic mean of 20.9."]}, "run_times": {"this_property": ["r²SCAN single point with band energies (7 atoms, 320 k-points, bands at 93 k-points): 50 s on 4 vCPUs (Intel Xeon).", "r²SCAN single point with band energies, 4 runs (7 atoms, 320 k-points): from 16 s (bands at 214 k-points) to 33 s (bands at 554 k-points) on 16 vCPUs (AMD EPYC), summing to 99 s.", "BoltzTraP2, band interpolation and Boltzmann transport, 3 runs (7 atoms, 5 bands): from 4 s (93 irreducible k-points) to 5 s (554 irreducible k-points) on 4 vCPUs (AMD EPYC), summing to 13 s.", "Together these used 31 vCPU-minutes."]}}